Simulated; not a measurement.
{"step": "Hf(CH3O)(MeCp)2(NH3)* → Hf(CH3O)(MeCp)2* + NH3*", "abbreviations": {"MeCp": "methylcyclopentadienyl, C6H7"}, "face": "HfN(100)", "about": "Part of a network of reactions for the thermal atomic layer deposition of HfN on itself. The slab was cut from the crystal at rev-vdW-DF2's lattice (a = 4.529 Å), and is 6.9 Å thick, with its lowest 50% of atoms held and Hf and N outermost. In rev-vdW-DF2 it had the lowest surface energy of 6 endings with the film's own formula, of 6 low-index faces that aren't polar, each in its smallest cell. In rev-vdW-DF2's tests of this slab with Cl, CO and an adatom, a finer k-mesh than the energies' moved an energy of adsorption by up to 0.02 eV (1.1%), a wider cell (where the site was the same) by 0.01 eV (0.6%), and more held layers by 0.07 eV (3.0%), where the percentages are of those energies' mean size. Its low work function can bring the program's warning of density in the vacuum, but 7.5 Å more vacuum moved the energies of NH₃, NH₂ and Br by at most 0.001 eV (0.1% of their binding). Vibrations are taken on a rigid slab, so by the reduced mass the stretch of a bond to one of its N, other than H's, can be a quarter or more too low.", "method": "Plane-wave PAW DFT in our DFT code. rev-vdW-DF2 made the structures and vibrations, from starts that learned potentials proposed, and r²SCAN+rVV10, optB88-vdW and RPBE are single points on those structures. optB88-vdW is close kin to rev-vdW-DF2, so their agreement shows little, and RPBE has no dispersion, so it binds large fragments too weakly. A star marks what is adsorbed. Each fragment is alone in its cell on a clean face, where a film that grows is crowded and rough. Energies are electronic, with no zero-point energy unless they say so. The slab is Hf60N60, with its lowest 60 atoms held, in a cell of 1.54 nm² by 27.5 Å, with a dipole correction. Its k-mesh is 2×2 shifted for structures and 3×3 shifted for energies, which are extrapolated from a Gaussian smearing of 0.2 eV. Each energy had a search for lower electronic states. rev-vdW-DF2's also tested for a magnet, and the other methods have spin only where it found one. Wavenumbers are with the slab held still, so by the reduced mass the stretch of a bond to one of its atoms is too low, by up to about half where that atom is much the lighter. Reactants and products are each at their lowest found, and apart, from runs that aren't among those timed here. Atoms count as bonded within 1.22 times the sum of their covalent radii plus 0.1 Å, and hollows of different stacking aren't told apart.", "search": "The learned potential PET-MAD began 18 scans and 40 guesses with the bonds half made, and refined the lowest, which it also tried at 24 other places. Another learned potential climbed from 32 copies of the lowest tops. DFT tried 5 of the lowest paths, and a lower one may exist. Moves between sites and conformers are taken to be faster than the step. One calculator jumped between all these structures, which is the likely cause of any warning on its trajectory's energy.", "known_errors": ["Against 15 barriers of small molecules on Ru, Rh, Ir and NiAl, derived from measurements (three are those of functionals that match molecular beams, one of them RPBE), the mean absolute error was 0.41 eV (46% of the mean size) in rev-vdW-DF2, 0.50 (55%) in r²SCAN+rVV10, 0.35 (39%) in optB88-vdW and 0.16 (18%) in RPBE. On average rev-vdW-DF2 put the 7 from the gas 0.56 eV (77%) too low, the 5 splittings on the surface 0.29 eV (31%) too low and the 3 recombinations 0.28 eV (22%) too high. In rev-vdW-DF2, 29 differences between them of over 0.2 eV (0.87 on average) were 58% off, and 86% had the right sign. So rev-vdW-DF2 missed our pass mark (0.2 eV and 25%, with differences under 50% off and 85% right in sign). RPBE met it. Trends between faces are barely tested. No measured case had a halogen, a precursor or a large ligand, or was on Mo or a silicide.", "In all 26 whole reactions that were checked against tabulated enthalpies (of metal halides, carbonyls and RuO₄), all four methods put the way from the gaseous precursor to the film too far uphill, by a mean 1.6 to 1.9 eV a molecule (47% to 57% of the mean size). Their spread doesn't show this error, and how it's shared among the steps is unknown.", "A random 162 steps were searched again on PET-MAD alone, about three times as hard and from another seed. In rev-vdW-DF2 its top was over 0.1 eV lower (about 14% of a typical barrier) in 24, and that much higher in 11. Only 10 of the lower ones were converged saddles that lead to the products, and those were at most 0.5 eV lower.", "As a test of the program alone, VASP made r²SCAN+rVV10 single points on the same structures for 1099 steps of smaller fragments without spin. Its barriers differed from our DFT code's by a mean 0.004 eV (0.6% of their mean size), and by at most 0.03."], "outcome": "The top is a saddle that was converged on DFT's forces, with a negative curvature along its mode. DFT relaxations from its two sides gave the structures before and after it. Those could stop at 0.05 eV/Å, so either may be a shelf and no true minimum.", "top_above_the_reactants_eV": {"r²SCAN+rVV10": 1.11, "optB88-vdW": 1.03, "RPBE": 0.6}, "reaction_energy_eV": {"rev-vdW-DF2": -0.71, "r²SCAN+rVV10": -0.78, "optB88-vdW": -0.69, "RPBE": -0.86, "range": "0.17 eV, 22% of their mean size (0.09 eV without RPBE)", "signs": "agree"}, "rates": {"about": "By transition-state theory, at kT/h over the highest in free energy of the top and the two sides, with no tunnelling, diffusion or count of equivalent paths. Where two fragments meet, a constant is per site, and is to be multiplied by both coverages. The adsorbate's atoms vibrate harmonically on a rigid slab, with imaginary modes and those under 50 cm⁻¹ raised to that, which understates the entropy of what is loosely bound.", "°C": [200, 300, 400], "forward": {"rev-vdW-DF2_zero_point_change_to_the_top_eV": 0.05, "rev-vdW-DF2_prefactor_over_the_top_at_300_°C_per_s": "3.9e+12", "log10_rate_constant_per_s": {"rev-vdW-DF2": [0.1, 2.3, 3.8], "r²SCAN+rVV10": [0.2, 2.4, 3.9], "optB88-vdW": [1.0, 3.0, 4.5], "RPBE": [5.7, 6.9, 7.7], "range": [5.6, 4.6, 3.9], "range_without_RPBE": [0.9, 0.7, 0.7]}}, "backward": {"rev-vdW-DF2_zero_point_change_to_the_top_eV": -0.02, "rev-vdW-DF2_prefactor_over_the_top_at_300_°C_per_s": "2.0e+12", "log10_rate_constant_per_s": {"rev-vdW-DF2": [-7.0, -3.6, -1.2], "r²SCAN+rVV10": [-7.7, -4.2, -1.7], "optB88-vdW": [-5.9, -2.7, -0.5], "RPBE": [-3.0, -0.3, 1.6], "range": [4.7, 3.9, 3.3], "range_without_RPBE": [1.8, 1.5, 1.2]}}}, "in_rev-vdW-DF2": {"apart": {"Hf(CH3O)(MeCp)2(NH3)*": "Hf to 4 Hf and 1 N; C to 1 Hf (×2); O to 1 Hf; N to 1 Hf", "Hf(CH3O)(MeCp)2*": "Hf to 4 Hf and 1 N; C to 1 Hf (×2); H to 1 Hf (×2); O to 1 Hf", "NH3*": "N to 1 Hf"}, "along_the_path": {"before": {"eV_against_the_top_on_the_structures_mesh": -0.13, "parting_Hf1–N33_Å": 2.42, "bonded": "Hf to 1 Hf; O to 1 Hf"}, "top": {"eV_against_the_top_on_the_structures_mesh": 0.0, "parting_Hf1–N33_Å": 2.94, "bonded": "Hf to 2 Hf; O to 1 Hf"}, "after": {"eV_against_the_top_on_the_structures_mesh": -1.31, "parting_Hf1–N33_Å": 4.37, "bonded": "Hf to 2 Hf; H to 1 Hf; O to 1 Hf; N to 1 Hf"}}, "at_the_top": {"bonds_to_the_slab_Å": {"Hf1–Hf(s)": [3.33, 3.8], "O32–Hf(s)": [2.24]}, "own_bonds_Å": {"Hf1–C6": 2.6, "C2–C6": 1.5, "Hf1–C7": 2.56, "C6–C7": 1.42, "Hf1–C9": 2.53, "C7–C9": 1.41, "Hf1–C11": 2.5, "C9–C11": 1.42, "Hf1–C13": 2.55, "C6–C13": 1.41, "C11–C13": 1.43, "Hf1–C19": 2.63, "C15–C19": 1.49, "Hf1–C20": 2.48, "C19–C20": 1.42, "Hf1–C22": 2.52, "C20–C22": 1.43, "Hf1–C24": 2.65, "C22–C24": 1.41, "Hf1–C26": 2.68, "C19–C26": 1.43, "C24–C26": 1.42, "Hf1–O32": 2.15, "C28–O32": 1.43}, "bader_charge_e": -0.49, "bader_charges_e": {"Hf1": 1.63, "C2": 0.04, "C6": -0.1, "C7": -0.15, "C9": -0.13, "C11": -0.19, "C13": -0.15, "C15": -0.01, "C19": -0.09, "C20": -0.18, "C22": -0.17, "C24": -0.1, "C26": -0.17, "C28": 0.48, "O32": -1.2, "N33": -1.09}, "work_function_eV": {"clean": 2.87, "with_it": 2.36}, "d_band_centre_of_the_bonded_atoms_when_clean_eV": 1.44, "largest_move_of_a_slab_atom_Å": 0.15, "wavenumbers_cm-1": "159i 36 44 58 63 67 77 93 126 137 143 155 165 174 185 200 207 210 220 239 244 256 263 275 283 294 319 321 334 360 408 431 537 567 578 585 587 626 627 645 731 760 781 795 807 827 844 845 882 923 926 948 963 986 987 995 1013 1014 1021 1023 1036 1054 1071 1129 1138 1198 1221 1224 1233 1322 1344 1360 1366 1377 1390 1392 1407 1409 1418 1431 1438 1439 1455 1465 1491 1492 1550 1592 2826 2866 2909 2930 2939 2968 2986 2986 3005 3016 3041 3086 3111 3136 3143 3151 3169 3220 3345 3369"}}, "notes": ["Whatever has over nine atoms other than H is in a wider cell than the rest. Each energy is taken against its own cell's clean slab."], "run_times": ["a search for a fragment's poses with the learned potential PET-MAD (156 atoms): 2,213 s on 16 vCPUs (Intel Xeon).", "a search for a step's saddles with the learned potential PET-MAD (156 atoms): 2,332 s on 16 vCPUs (Intel Xeon).", "a run of our DFT code that needed more memory, 8 runs (120 to 156 atoms): 345 to 11,144 s each on 16 vCPUs (AMD EPYC, Intel Xeon).", "rev-vdW-DF2 search for a saddle and its ends in our DFT code, with the learned potential PET-MAD choosing the steps (156 atoms): 9,047 s on 32 vCPUs (AMD EPYC).", "rev-vdW-DF2 relaxation of a slab in our DFT code (120 atoms): 125 s on 16 vCPUs (AMD EPYC).", "rev-vdW-DF2 single point on a slab in our DFT code, with a search for lower electronic states, 2 runs (120 to 156 atoms): 675 to 1,102 s each on 32 vCPUs (AMD EPYC, Intel Xeon).", "r²SCAN+rVV10 single point on a slab in our DFT code, with a search for lower electronic states, 2 runs (120 to 156 atoms): 806 to 994 s each on 16 vCPUs (AMD EPYC, Intel Xeon).", "optB88-vdW single point on a slab in our DFT code, with a search for lower electronic states, 2 runs (120 to 156 atoms): 236 to 323 s each on 16 vCPUs (AMD EPYC, Intel Xeon).", "RPBE single point on a slab in our DFT code, with a search for lower electronic states, 2 runs (120 to 156 atoms): 183 to 226 s each on 16 vCPUs (AMD EPYC, Intel Xeon).", "rev-vdW-DF2 single point on a slab in our DFT code, with a search for lower electronic states (120 atoms): 122 s on 16 vCPUs (AMD EPYC).", "searches for saddles and their ends with a learned potential, and not DFT (156 atoms): 30 s on one shared H100.", "rev-vdW-DF2 search for a saddle and its ends in our DFT code, with the learned potential PET-MAD choosing the steps (156 atoms): 5,579 s on 16 vCPUs (AMD EPYC).", "rev-vdW-DF2 force constants of an adsorbate by finite differences in our DFT code, 6 runs (156 atoms): 1,761 to 3,406 s each on 32 vCPUs (AMD EPYC, Intel Xeon)."]}